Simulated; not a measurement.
{"formula": "Na2PdSe2", "space_group": "Cmc2_1", "property": "relaxed structure and formation energy", "method": {"name": "r²SCAN", "program": "dft", "known_error": "On compounds other than oxides and halides in our tests, it missed measured formation enthalpies by 0.06 eV per atom and volumes by 1.6% on average. Its competing phases and elements may have used any of our builds. Put on one zero, their energies agreed within 0.13 meV per atom in nine of ten, but about one magnetic run in fifty ended in another state."}, "notes": ["A learned potential took the relaxation's first steps, and DFT finished it. No distortion of lower symmetry was looked for, except any that an order of spins or orbitals brings, so the crystal may be unstable against one.", "The hull is built from a list of measured and predicted phases of these elements, in the same method. Most of those were relaxed by a learned potential and then loosely by DFT, which in a few left the potential's cell as it was.", "In our tests the cohesive energies of 22 transition metals missed by 0.4 eV per atom on average, and a compound carries its elements' errors in proportion.", "A label such as Na1 counts that element's sites, in the structure's order."], "values": {"formation_energy_eV_per_atom": -0.953, "energy_above_hull_meV_per_atom": 0, "cohesive_energy_eV_per_atom": 3.21, "band_gap_eV": 0.91, "gap_is_direct": false, "least_direct_gap_eV": 1.41, "density_g_per_cm3": 4.58, "volume_Å3_per_atom": 22.49, "magnetic_order": "none", "dimensions_of_bonding": 3, "is_polar": true, "nearest_neighbours_Å": {"Pd–Se": 2.48, "Na–Se": 2.94}, "neighbours": {"Na1": "5 Se at 2.94 to 3.06 Å and 2 Pd at 3.14 Å", "Na2": "6 Se at 3.00 to 3.34 Å and 2 Pd at 3.28 Å [distorted NaSe₆ trigonal prism]", "Pd": "4 Se (2 at 2.48 and 2 at 2.49 Å) and 2 Na at 3.14 Å [PdSe₄ square, angles 83 to 97°]", "Se1": "2 Pd at 2.48 Å (97° apart) and 5 Na at 2.94 to 3.05 Å", "Se2": "2 Pd at 2.49 Å (96° apart) and 6 Na at 2.95 to 3.34 Å"}, "shortest_distances_of_other_pairs_Å": {"Na–Na": 3.71, "Pd–Pd": 3.71}, "lowest_mixture_of_other_formulas": [{"formula": "Na2Se", "space_group": "Fm-3m", "share_of_atoms": 0.6, "formation_energy_eV_per_atom": -1.266, "structure_is_from": "the Materials Project"}, {"formula": "PdSe", "space_group": "P4_2/m", "share_of_atoms": 0.4, "formation_energy_eV_per_atom": -0.389, "structure_is_from": "the Materials Project"}], "energy_above_that_mixture_meV_per_atom": -38}, "structure": {"cell": {"a": 3.711, "b": 10.707, "c": 11.319}, "sites": [["Na", "4a", 0, 0.0634, 0], ["Na", "4a", 0, 0.3242, 0.2205], ["Pd", "4a", 0, 0.3648, 0.8788], ["Se", "4a", 0, 0.0468, 0.2592], ["Se", "4a", 0, 0.2225, 0.4998]], "relaxed_in": "r²SCAN", "before_relaxation": {"source": "a calculated one from the Materials Project", "space_group": "Cmc2_1", "cell": {"a": 3.709, "b": 10.685, "c": 11.298}, "sites": [["Na", "4a", 0, 0.0635, 0], ["Na", "4a", 0, 0.3251, 0.2212], ["Pd", "4a", 0, 0.3645, 0.8792], ["Se", "4a", 0, 0.0472, 0.2588], ["Se", "4a", 0, 0.2223, 0.5007]]}}, "notes_on_the_results": {"notes": ["Through its 5 Se, Na1 shares a face with 1 Na, edges with 5 Na and 3 Pd, and corners with 10 Na (Na–Se–Na 78 to 160°) and 4 Pd. Through its 6 Se, Na2 shares a face with 1 Na, edges with 7 Na and 4 Pd, and corners with 10 Na (Na–Se–Na 120 to 143°) and 4 Pd. Through its 4 Se, Pd shares edges with 7 Na and 2 Pd, and corners with 8 Na.", "The formation energy is relative to bcc Na, fcc Pd (ferromagnetic in r²SCAN, unlike the real metal; the moments lower that metal by about 10 meV per Pd atom) and trigonal Se.", "An estimate puts this formula's other structure higher. It rests on a stored DFT result in the DFT code's r²SCAN+rVV10, shifted by a fit to the scale of the DFT code's r²SCAN. Only the shift depends on a structure that a learned potential relaxed. The nearest is in space group Immm, and is estimated to lie about 20 meV per atom higher.", "The relaxed crystal is itself among the listed phases, one from the Materials Project, and the Materials Project or the COD lists a sample in its space group.", "No moments survive from a start with parallel spins.", "The band gap is indirect, from the zone-boundary point k = (0, 1, 0) to a point near k = (0.25, 0.2, 0.03). The least direct gap lies at a point near k = (0.22, 0.37, 0). Here k is in the reciprocal axes of the conventional cell.", "At its size, the gap in r²SCAN is typically 20 to 40% too narrow, by our tests, and can be under half the real one."]}, "run_times": {"relaxation_and_ground_state": ["r²SCAN single point, 2 runs (10 atoms): 20 s (48 k-points, spin-polarised) and 20 s (180 k-points) on 4 vCPUs (AMD EPYC).", "r²SCAN relaxation (10 atoms, 48 k-points, 5 steps): 18 s on 4 vCPUs (AMD EPYC).", "r²SCAN single point with band energies, 3 runs (10 atoms, 48 k-points): from 14 s (bands at 37 k-points) to 21 s (bands at 70 k-points) on 4 vCPUs (AMD EPYC), summing to 51 s.", "Together these used 7.3 vCPU-minutes."]}}